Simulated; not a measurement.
{"film": "amorphous In–Ga–Zn oxide (In:Ga:Zn = 2:1:1)", "defect": "one added H", "method": "Plane-wave PAW DFT in VASP 6.6.1, with the potentials In_d, Ga_d_GW, Zn, O and H, at 450 eV, in a periodic amorphous cell of about 72 metal atoms, made self-consistent at the one k-point (¼, ¼, ¼). Each run begins with a rough one in PBEsol, which in a charged cell gives a BRMIX warning, as it starts from neutral atoms. Every run is a single point at a structure that r²SCAN relaxed in our DFT code, in a cell that a learned potential had quenched. A defect's structure is a minimum from a search about one site. It needn't be the lowest there, nor its charge the stable one. The cell has one defect for about 100 O, and a uniform background cancels any charge. Its O are matched to the perfect film's by the least movement, which also names any vacant site, and a distance from the defect is from the nearest of that site and its H. r²SCAN and LAK are meta-GGAs, and HSE06 is a screened hybrid. A shift is a core electron's binding energy, as XPS sees it, less its element's mean in the perfect cell. An initial-state shift has no hole, and is that of the depth of r²SCAN's 1s level, for the metals too. A shift with the hole comes from the cost in total energy of taking an electron from one atom's O 1s, In 3d, Ga 2p or Zn 2p shell and out of the cell, while the valence electrons relax, without spin, and the atoms and the other core electrons are held. That cost less the 1s level's depth is set against its mean over eight O, or two atoms of that metal, drawn at random from the perfect cell, and the difference is added to the initial-state shift. A defect's cell is aligned with the perfect one on the levels of the half of the atoms that lie furthest from the defect. The atoms described are any hydroxyl's O, the nearest metal to any H on metal and, where electrons are trapped, the nearby metal or pair of metals whose spheres gain most s electrons in r²SCAN. Beside an H, those must also match the metals that hold the electrons in our DFT code. If that leaves no O or no metal, the most changed one is added, which is that within 4 Å whose 1s level the defect moves most, up or down. In, Ga and Zn count as bonded to O within 2.65, 2.35 and 2.5 Å, and to H within 2.45, 2.2 and 2.25, and H to O within 1.3.", "film's_making": "The film is modelled by 8 cubic, periodic and stoichiometric cells of 171 atoms, with no surface and no hydrogen of their own. A learned potential cooled each from a melt, at 10 K/ps from 1,900 to 700 K, at no pressure. r²SCAN relaxed the cells to zero pressure, though a cube keeps a shear stress of about 1 GPa, and aged them: it put a vacancy (neutral, and +2) or a proton at each O, or a hydride beside each metal atom, relaxed, undid that and relaxed again, and kept any form that was over 0.04 eV lower with no O–O or metal–metal bond. A wider search can still find lower ones. A sputtered or ALD film isn't made so, and its structure may differ.", "known_errors": "An initial-state shift can have the wrong sign beside a defect: in our first 450 or so defects, r²SCAN's hole added 0.4 to 1.0 eV at a hydroxyl, and took 0.3 to 1.0 eV from a metal with trapped electrons, 0.2 ± 0.1 from a hydride's metal and 0.1 ± 0.2 from an O beside a vacancy. Beside a charged defect that was alone, with no free carriers, the shifts would be roughly 0.2 eV higher for each positive charge and lower for each negative one, which can be 100% of them, and that isn't added. The few drawn atoms leave the zero of the shifts with a hole unsure by about 0.04 eV, or 8% of a shift of 0.5 eV. In five defects' cells, a cutoff of 600 eV or four k-points moved r²SCAN's shifts by at most 0.01 eV, or 2% of their mean size. Between gases, such shifts were within about 5% of those of PySCF with all electrons, though each metal had only two or three gases. No larger cell was tried, and no second code has repeated a film.", "lab_check": "Against hydroxyls' measured O 1s shifts in eight crystalline hydroxides and oxyhydroxides, r²SCAN's were 14% (0.16 eV) off on average, mostly too small, which passes our bar of 25%. LAK's and HSE06's were 12% off. In amorphous InGaZnO₄, ZnGa₂O₄ and ZnAl₂O₄, seven separations of O 1s from a metal's line, less the same in that metal's own oxide, were 92% (0.23 eV) off in r²SCAN, which misses that bar, though the sources themselves scatter by 0.1 to 0.3 eV. The shifts of metal–metal bonds in GaSe and InSe had the right sign and were 33% too small, but are too few for a test. No shift at a vacancy or a hydride was checked.", "series": "XPS shifts: added H atoms in amorphous In–Ga–Zn oxide (In:Ga:Zn = 2:1:1)", "cell": {"name": "cell 4, site 151", "atoms_with_no_defect": "In36 Ga18 Zn18 O99", "side_Å": 13.0, "film's_density_g/cm³": 6.1}, "charge": "+1", "hydrogen_is": "a hydroxyl", "atoms_within_4_Å_of_the_defect_or_described_below,_by_their_numbers_in_this_cell,_xyz_in_Å": "H 171: 0.00 0.00 0.00; O 157: -0.68 -0.66 0.30; O 109: 1.31 1.18 -0.16; Zn 58: -0.41 -0.11 2.21; Zn 61: -0.18 2.01 -1.17; In 6: 0.44 -2.53 -0.40; O 102: 2.29 -1.51 0.18; Ga 48: 2.76 0.09 -0.57; O 112: -0.12 1.84 2.28; In 12: -2.98 -0.27 -0.29; O 79: -2.26 1.17 -1.64; O 100: 0.13 0.99 -2.93; Zn 69: 1.63 2.23 1.43; O 151: 1.06 -0.80 3.17; Ga 46: 1.23 -0.49 -3.22; Ga 52: -1.67 2.62 1.56; O 91: -2.99 1.36 1.17; O 94: 0.67 -2.18 -2.64; O 147: -1.33 3.35 -0.09; O 81: -1.46 -3.09 -1.23; O 88: 2.80 -0.10 -2.41; O 162: 0.88 -3.29 1.47; Ga 42: -1.67 0.76 -3.42; O 150: -1.94 -0.50 3.38; Ga 39: 2.49 -2.34 1.95; O 165: -3.36 -1.83 1.01", "atoms": [{"line": "O 1s of atom 157", "is": "a hydroxyl's O", "neighbours_(and_how_many_O_each_metal_has)": "Zn at 2.01 Å (4 O), In at 2.29 Å (6 O), In at 2.40 Å (5 O); H at 0.993 Å", "from_the_defect_Å": 0.99, "in_the_perfect_film": "Zn at 1.95 Å (4 O), In at 2.22 Å (5 O), In at 2.22 Å (6 O), Zn at 2.34 Å (5 O)", "moved_from_there_Å": 0.38, "initial-state_shift_in_r²SCAN_eV": 1.18, "of_which_the_change_from_the_perfect_film_eV": 0.96, "shift_with_the_hole_eV": {"r²SCAN": 1.75, "LAK": 1.91, "HSE06": 1.76}}, {"line": "In 3d of atom 12", "is": "the most changed metal within 4 Å", "neighbours": "O at 2.07, 2.10, 2.15, 2.19 and 2.40 Å; nearest metal Zn at 3.31 Å", "from_the_defect_Å": 3.0, "in_the_perfect_film": "O at 2.08, 2.10, 2.19, 2.22 and 2.24 Å; nearest metal Zn at 3.31 Å", "moved_from_there_Å": 0.12, "initial-state_shift_in_r²SCAN_eV": 0.67, "of_which_the_change_from_the_perfect_film_eV": 0.38, "shift_with_the_hole_eV": {"r²SCAN": 0.64, "LAK": 0.65, "HSE06": 0.69}}], "other_atoms_within_4_Å": {"columns": "the atom (and its neighbours), its distance from the defect in Å, its initial-state shift in r²SCAN, and the change in that from the perfect film, in eV", "rows": ["O 109 (GaZn2, was InGaZn2) 1.77 0.12 0.06", "Zn 58 (4 O) 2.25 0.22 0.07", "Zn 61 (5 O) 2.34 0.18 0.01", "In 6 (6 O) 2.60 0.28 0.03", "O 102 (InGa2) 2.75 -0.13 0.03", "Ga 48 (4 O) 2.82 -0.27 0.10", "O 112 (Ga2Zn2) 2.93 0.50 0.09", "O 79 (In2GaZn, was In2Ga) 3.02 0.61 0.45", "O 100 (InGa2Zn) 3.09 0.59 -0.10", "Zn 69 (4 O) 3.11 0.25 0.06", "O 151 (Ga2Zn) 3.44 0.08 0.04", "Ga 46 (4 O) 3.48 0.28 -0.04", "Ga 52 (4 O) 3.48 0.30 0.07", "O 91 (InGaZn, was In2GaZn) 3.49 0.73 0.18", "O 94 (In2Ga2) 3.49 0.75 -0.08", "O 147 (InGaZn2) 3.61 0.71 0.15", "O 81 (In3) 3.63 0.32 -0.05", "O 88 (InGa2) 3.70 0.13 -0.02", "O 162 (In2Ga) 3.71 -0.56 0.07", "Ga 42 (4 O) 3.88 0.05 0.07", "O 150 (GaZn3) 3.92 0.68 0.14", "Ga 39 (5 O) 3.93 -0.45 0.00", "O 165 (In3Zn) 3.96 0.17 0.15"]}, "initial-state_shifts_in_r²SCAN_of_the_cell's_98_O_other_than_a_hydroxyl's": {"mean_change_from_the_perfect_film_of_the_14_within_4_Å_eV": 0.08, "greatest_eV": {"here": 0.75, "at_the_same_sites_in_the_perfect_film": 0.82}, "number_over_+0.8_eV": {"here": 0, "at_the_same_sites_in_the_perfect_film": 1}}, "rough_addition_to_the_shifts_beside_the_defect_if_it_were_alone,_with_no_background_or_free_carriers,_as_a_point_charge_in_the_film's_calculated_static_permittivity_eV": 0.19, "mean_seconds_for_one_hole_on_16_vCPUs,_with_the_last_two_starting_from_r²SCAN's_orbitals": {"the start in PBEsol": 296, "r²SCAN": 463, "LAK": 581, "HSE06": 2794}, "run_times": ["r²SCAN ground state, with core levels and field gradients, in VASP, 2 runs (171 to 172 atoms): 359 to 772 s each on 16 vCPUs (AMD EPYC).", "single points with a core hole in r²SCAN, then LAK, then HSE06, in VASP, 2 runs (172 atoms): 3,274 to 4,999 s each on 16 vCPUs (AMD EPYC, Intel Xeon).", "LAK ground state, with core levels and field gradients, in VASP (172 atoms): 626 s on 16 vCPUs (Intel Xeon).", "HSE06 ground state, with core levels and field gradients, in VASP (172 atoms): 3,556 s on 16 vCPUs (AMD EPYC)."]}